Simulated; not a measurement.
{"formula": "Ba2CuAsO", "space_group": "P2_1/m", "property": "relaxed structure and formation energy", "method": {"name": "r²SCAN+rVV10", "program": "dft"}, "notes": ["A learned potential took the relaxation's first steps, and DFT finished it. No distortion of lower symmetry was looked for, except any that an order of spins or orbitals brings, so the crystal may be unstable against one.", "The hull is built from a list of measured and predicted phases of these elements, in the same method. Most of those were relaxed by a learned potential and then loosely by DFT, which in a few left the potential's cell as it was.", "In our tests the cohesive energies of 22 transition metals missed by 0.4 eV per atom on average, and a compound carries its elements' errors in proportion.", "A label such as Ba1 counts that element's sites, in the structure's order.", "The formation energy is relative to bcc Ba, fcc Cu, grey As and O₂ molecules.", "Our list of phases has no other structure of this formula, so none was compared.", "r²SCAN binds monovalent Cu in oxides too weakly against divalent Cu and the metal, by about 0.1 eV for each Cu atom in our test against measurement. So it makes Cu₂O unstable against CuO and Cu, though the real one is stable.", "r²SCAN+rVV10 puts Cu's and Ag's filled d levels too high, so such a compound's gap is typically 0.6 to 1.1 eV too narrow, and can close."], "caution": "Some of these results are doubtful; see the notes after them.", "structure": {"cell": {"a": 6.924, "b": 4.188, "c": 8.777, "beta": 108.09}, "sites": [["Ba", "2e", 0.2025, 0.25, 0.3844], ["Ba", "2e", 0.2222, 0.25, 0.9682], ["Cu", "2e", 0.5271, 0.25, 0.7507], ["As", "2e", 0.6591, 0.25, 0.2978], ["O", "2e", 0.8324, 0.25, 0.8355]], "relaxed_in": "r²SCAN+rVV10", "before_relaxation": {"source": "a calculated one from the Alexandria database", "space_group": "P2_1/m", "cell": {"a": 7.031, "b": 4.244, "c": 8.927, "beta": 108.1}, "sites": [["Ba", "2e", 0.2051, 0.25, 0.3867], ["Ba", "2e", 0.222, 0.25, 0.9671], ["Cu", "2e", 0.5271, 0.25, 0.7514], ["As", "2e", 0.6591, 0.25, 0.297], ["O", "2e", 0.8326, 0.25, 0.8345]]}}, "values": {"formation_energy_eV_per_atom": -1.618, "energy_above_hull_meV_per_atom": 62, "cohesive_energy_eV_per_atom": 4.52, "band_gap_eV": 0.67, "gap_is_direct": true, "least_direct_gap_eV": 0.67, "density_g_per_cm3": 5.89, "volume_Å3_per_atom": 24.19, "magnetic_order": "none", "dimensions_of_bonding": 3, "is_polar": false, "nearest_neighbours_Å": {"Cu–O": 2.01, "Cu–As": 2.43, "Ba–O": 2.59}, "neighbours": {"Ba1": "2 O at 2.81 Å (96° apart), 3 Cu (2 at 3.27 and 1 at 3.30 Å) and 4 As (2 at 3.38, 1 at 3.47 and 1 at 3.60 Å) [BaO₂As₄ octahedron, angles 75 to 101°]", "Ba2": "3 O (1 at 2.59 and 2 at 2.81 Å), 3 Cu (1 at 3.26 and 2 at 3.29 Å) and 3 As (2 at 3.42 and 1 at 3.48 Å) [BaO₃As₃ octahedron, angles 75 to 104°]", "Cu": "1 O at 2.01 Å and 2 As at 2.43 Å [CuOAs₂ trigonal plane]", "As": "2 Cu at 2.43 Å (119° apart) and 7 Ba at 3.38 to 3.60 Å", "O": "1 Cu at 2.01 Å and 5 Ba (1 at 2.59 and 4 at 2.81 Å)"}, "shortest_distances_of_other_pairs_Å": {"Ba–Ba": 3.7}, "lowest_mixture_of_other_formulas": [{"formula": "BaCuAs", "space_group": "P6_3/mmc", "share_of_atoms": 0.6, "formation_energy_eV_per_atom": -0.912, "structure_is_from": "the Materials Project"}, {"formula": "BaO", "space_group": "Fm-3m", "share_of_atoms": 0.4, "formation_energy_eV_per_atom": -2.831, "structure_is_from": "the Materials Project"}], "energy_above_that_mixture_meV_per_atom": 62}, "notes_on_the_results": {"notes": ["With a gap as narrow as this crystal's, r²SCAN+rVV10 can put the wrong valley lowest, as it does in Ge.", "Through its 4 As and 2 O, Ba1 shares a face with 1 Ba, edges with 9 Ba and 3 Cu, and corners with 11 Ba (Ba–O/As–Ba 125 to 168°) and 4 Cu. Through its 3 As and 3 O, Ba2 shares a face with 1 Ba, edges with 9 Ba and 3 Cu, and corners with 9 Ba (Ba–O/As–Ba 125 to 168°) and 3 Cu. Through its 2 As and 1 O, Cu shares edges with 6 Ba, and corners with 7 Ba and 2 Cu (Cu–As–Cu 119°).", "No moments survive from a start with parallel spins.", "The band gap is direct, at Γ."], "on_the_method": {"known_error": "On compounds with a large volume per atom in our tests, it missed measured formation enthalpies by 0.06 eV per atom and volumes by 1.7% on average. Its competing phases and elements may have used any of our builds. Put on one zero, their energies agreed within 0.13 meV per atom in nine of ten, but about one magnetic run in fifty ended in another state."}}, "run_times": {"relaxation_and_ground_state": ["The learned potential PET-MAD, first guess at the structure, which DFT may not use (10 atoms): 15 s on 4 vCPUs (AMD EPYC).", "r²SCAN+rVV10 single point, 2 runs (10 atoms): 15 s (36 k-points, spin-polarised) and 18 s (144 k-points) on 4 vCPUs (AMD EPYC).", "r²SCAN+rVV10 single point (10 atoms, 192 k-points): 9 s on 16 vCPUs (AMD EPYC).", "r²SCAN+rVV10 relaxation (10 atoms, 80 k-points, 5 steps): 10 s on 16 vCPUs (AMD EPYC).", "r²SCAN+rVV10 single point with band energies (10 atoms, 96 k-points, bands at 154 k-points): 12 s on 16 vCPUs (AMD EPYC).", "r²SCAN+rVV10 single point with band energies, 2 runs (10 atoms, 96 k-points): 15 s (bands at 10 k-points) and 16 s (bands at 21 k-points) on 4 vCPUs (AMD EPYC).", "Together these used 14 vCPU-minutes."]}}